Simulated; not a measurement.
{"formula": "La2ScRh4P3", "space_group": "P-4m2", "property": "Bader charges", "method": {"name": "r²SCAN, with Bader's analysis of the density", "program": "our DFT code", "known_error": "In our tests on over 100 crystals, our DFT code's and VASP's mean charges of an element differed by 0.01 e in the median, and by about 0.3 e at most, in perchlorates, where our DFT code's match a calculation with all the electrons."}, "notes": ["Sites are numbered by element in the order of the structure's list, and are given only where an element's atoms differ by 0.05 e or more.", "A Bader charge is not an oxidation state: in a salt it's usually smaller, and in an alloy it also counts how the atoms share the space.", "Our own script averages the atoms' charges, and gives any maximum of the density on a bond between two like atoms of a non-metal or metalloid to those atoms.", "Electrons between the atoms, as in an electride, count as an atom's unless the density has a maximum there."], "structure": {"cell": {"a": 4.037, "c": 10.85}, "sites": [["La", "2g", 0, 0.5, 0.2648], ["Sc", "1a", 0, 0, 0], ["Rh", "1c", 0.5, 0.5, 0.5], ["Rh", "1d", 0, 0, 0.5], ["Rh", "2g", 0, 0.5, 0.848], ["P", "1b", 0.5, 0.5, 0], ["P", "2g", 0, 0.5, 0.6265]], "relaxed_in": "r²SCAN", "starting_structure": "a calculated one from the Alexandria database"}, "values": {"mean_charges_e": {"La": 1.53, "Sc": 1.5, "Rh": -0.61, "P": -0.7}, "charges_of_unlike_sites_e": {"Rh1": -0.28, "Rh2": -0.28, "Rh3": -0.95, "P1": -1.03, "P2": -0.53}, "mean_basin_volumes_Å3": {"La": 19.9, "Sc": 10.7, "Rh": 18.5, "P": 17.5}}, "ground_state": {"method": "r²SCAN", "program": "our DFT code", "energy_above_hull_meV_per_atom": 88, "magnetic_order": "none"}, "run_times": {"this_property": ["Our DFT code, r²SCAN single point with Bader charges (10 atoms, 486 k-points): 27 s on 4 vCPUs (AMD EPYC)."]}}